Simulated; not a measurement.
{"fragment": "CH3CHC", "formula": "C3H4", "face": "γ-TiAl(110)", "about": "Part of a network of reactions for the thermal atomic layer deposition of TiAl on itself. The slab was cut from the crystal at rev-vdW-DF2's lattice (a = 2.808, c = 4.064 Å), and is 8.4 Å thick, with its lowest 57% of atoms held and Al outermost. Its indices are those of the usual four-atom cell, whose a is √2 times that one. In rev-vdW-DF2 it had the lowest surface energy, by only 1 to 3%, of 8 endings of 5 low-index faces that aren't polar, each in its smallest cell, at chemical potentials midway between those of the film's equilibria with its two neighbouring solids. In rev-vdW-DF2's tests of this slab with Cl, CO and an adatom, a finer k-mesh than the energies' moved an energy of adsorption by up to 0.02 eV (1.3%), a wider cell (where the site was the same) by 0.02 eV (1.4%), and more held layers by 0.09 eV (6.0%), where the percentages are of those energies' mean size. The film is taken to be this form of the crystal, though it may grow in another, or be amorphous. The clean slab has no moment in rev-vdW-DF2, but r²SCAN+rVV10 has a magnetic state that is 5 meV an atom lower, which isn't used.", "method": "Plane-wave PAW DFT. rev-vdW-DF2 made the structures and vibrations, from starts that learned potentials proposed, and r²SCAN+rVV10, optB88-vdW and RPBE are single points on those structures. optB88-vdW is close kin to rev-vdW-DF2, so their agreement shows little, and RPBE has no dispersion, so it binds large fragments too weakly. A star marks what is adsorbed. Each fragment is alone in its cell on a clean face, where a film that grows is crowded and rough. Energies are electronic, with no zero-point energy unless they say so. The slab is Al48Ti36, with its lowest 48 atoms held, in a cell of 1.37 nm² by 25 Å, with a dipole correction. Its k-mesh is 2×2 shifted for structures and 3×3 for energies, which are extrapolated from a Gaussian smearing of 0.2 eV. Each energy had a search for lower electronic states. rev-vdW-DF2's also tested for a magnet, and the other methods have spin only where it found one. Free molecules and solids were relaxed in rev-vdW-DF2 too, in cells and meshes of their own, and each method has one cutoff for them and the slab. Atoms count as bonded within 1.22 times the sum of their covalent radii plus 0.1 Å, and hollows of different stacking aren't told apart. Wavenumbers are with the slab held still, so by the reduced mass the stretch of a bond to one of its atoms is too low, by up to about half where that atom is much the lighter.", "search": "The learned potential PET-MAD relaxed 112 starts, which were made by docking it at random sites. It then tried 64 changes to the lowest. Another learned potential relaxed 144 more starts. DFT relaxed 3 of the proposed structures.", "known_errors": ["Against 9 binding energies of H, O and small molecules on Ru, Rh and Ir, derived from measurements, the mean absolute error was 0.33 eV (29% of the mean size) in rev-vdW-DF2, 0.49 (43%) in r²SCAN+rVV10, 0.33 (29%) in optB88-vdW and 0.29 (25%) in RPBE. In rev-vdW-DF2, all of them were too strong. RPBE's error is mostly that of NH₃ and two alkanes, which it binds too weakly or not at all. In rev-vdW-DF2, 7 differences between them of over 0.2 eV (0.61 on average) were 25% off, and 100% had the right sign. So rev-vdW-DF2 missed our pass mark (0.2 eV and 25%, with differences under 50% off and 85% right in sign). Trends between faces are barely tested. No measured case had a halogen, a precursor or a large ligand, or was on Mo or a compound.", "A random 75 early fragments were searched again, about three times as hard and from another seed. In rev-vdW-DF2 that found a state over 0.1 eV lower (3% of a mean formation energy) in 6 of them, by at most 0.8 eV. The larger ones among them had had about 50 to 65 starts on PET-MAD, where later ones have 112."], "first_starts_that_became_something_else_on_PET-MAD": {"CH3CC* + H*": 2}, "formation_energy_eV": {"reaction": "3 CH4(g) → CH3CHC* + 4 H2(g)", "rev-vdW-DF2": 2.54, "r²SCAN+rVV10": 2.89, "optB88-vdW": 2.5, "RPBE": 3.51, "range": "1.01 eV, 35% of their mean size (0.39 eV without RPBE)", "signs": "agree"}, "in_rev-vdW-DF2": {"bonded": "C to 2 Al and 2 Ti; C to 1 Al", "bonds_to_the_slab_Å": {"C1–Ti(s)": [2.03, 2.23], "C1–Al(s)": [2.1, 2.12], "C2–Al(s)": [2.12]}, "own_bonds_Å": {"C1–C2": 1.46, "C2–H3": 1.1, "C2–C4": 1.52, "C4–H5": 1.1, "C4–H6": 1.1, "C4–H7": 1.11}, "bader_charge_e": -2.02, "bader_charges_e": {"C1": -1.61, "C2": -0.4, "H3": -0.0, "C4": 0.03, "H5": -0.02, "H6": 0.0, "H7": -0.01}, "work_function_eV": {"clean": 4.29, "with_it": 4.18}, "d_band_centre_of_the_bonded_atoms_when_clean_eV": 1.13, "largest_move_of_a_slab_atom_Å": 0.26, "poses_and_their_eV_above_it_on_the_structures_mesh": [["C to 2 Al and 2 Ti; C to 1 Al", 0.0], ["C to 2 Al and 2 Ti", 0.29]], "structure_Å": "C1 0.00 0.00 0.34; C2 -0.54 -0.19 1.68; H3 -0.46 -1.20 2.11; C4 -0.43 0.90 2.72; H5 -0.70 1.89 2.31; H6 -1.08 0.70 3.58; H7 0.60 0.99 3.10; Ti(s) 0.05 -1.50 -1.32; Ti(s) 0.05 1.25 -1.27; Al(s) 2.10 -0.12 0.05; Al(s) -2.10 -0.11 0.24"}, "run_times": ["a search for a fragment's poses with the learned potential PET-MAD (91 atoms): 494 s on 16 vCPUs (AMD EPYC).", "relaxations with a learned potential, and not DFT (91 atoms): 17 s on one shared H100.", "rev-vdW-DF2 relaxation of a slab, 4 runs (84 to 91 atoms): 24 to 517 s each on 16 vCPUs (AMD EPYC, Intel Xeon).", "rev-vdW-DF2 single point on a slab, with a search for lower electronic states, 3 runs (84 to 91 atoms): 22 to 268 s each on 16 vCPUs (AMD EPYC).", "r²SCAN+rVV10 single point on a slab, with a search for lower electronic states, 2 runs (84 to 91 atoms): 85 to 126 s each on 16 vCPUs (AMD EPYC).", "optB88-vdW single point on a slab, with a search for lower electronic states, 2 runs (84 to 91 atoms): 35 to 75 s each on 16 vCPUs (AMD EPYC).", "RPBE single point on a slab, with a search for lower electronic states, 2 runs (84 to 91 atoms): 26 to 109 s each on 16 vCPUs (AMD EPYC, Intel Xeon).", "rev-vdW-DF2 force constants of an adsorbate by finite differences in the DFT code, 2 runs (91 atoms): 1,265 to 2,581 s each on 16 vCPUs (Intel Xeon)."]}